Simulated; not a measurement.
{"subject": "Segregation of N to the coincidence interface of Ru(0001) with N-terminated WC-type TaN(0001)", "series": ["Guests at the coincidence interface of Ru(0001) with N-terminated WC-type TaN(0001), in which the guest changes", "N at the interfaces of Ru (hcp), in which the other material or the faces that meet changes"], "method": "Plane-wave PAW r²SCAN, at a cutoff of 510 eV, with no spin–orbit coupling, zero-point energy or entropy. The periodic cell has 187 sites and one guest for every 1.01 nm² of the interface, 10.8 Å from its images. Its size is fixed, and its second interface, whose atoms are held, is 12.3 Å away across the Ru. The learned potential PET-MAD proposed forms at the interface from 72 starts. r²SCAN relaxed 10 of those forms, mostly the likeliest to be lowest. The perfect crystal, in a cell of 96 sites, was searched likewise. The starts had the guest both on sites and in holes, and an atom that it replaces goes to the perfect crystal. A guest beside a vacancy wasn't tried, and a large one may lie lower there. Nor was it tried on the sites of the TaN or inside that, where it may lie lower. Relaxations ran to 0.015 eV/Å, looser than the program's default, on 4 k-points with a Gaussian smearing of 0.25 eV. Each energy is a single point on 25 k-points, at a smearing of 0.15 eV, with a search for lower electronic states, extrapolated to no smearing. In those the program solves a few k-points and interpolates to the rest, which isn't its default, and the search's trials take a coarser mesh. The other cells' meshes are about as dense. The other methods are such single points on r²SCAN's lowest structures, scaled to their own volume of Ru: PBEsol (480 eV, lengths × 0.9954) and RPBE (480 eV, lengths × 1.0116). Neighbours are an element's atoms up to 1.25 times as far as its nearest. A segregation energy is a form's energy less that of the guest's lowest form in the perfect crystal, so a negative one means that the interface binds it. Whether the guest would dissolve or precipitate isn't tested.", "known_errors": "In our tests on 6 cases at interfaces, twice the area moved the lowest segregation energy by 0.04 eV on average (8% of the mean size, and at most 0.11 eV), and the change in the work of separation by 0.07 eV on average (8% of the mean size, and at most 0.18 eV). Harder searches on other potentials found a form over 0.05 eV lower, in the bulk or at the interface, in none of 20 random cases, and on the faces in 4 of 20. None of those tests had a compound wire or SiO2. ", "lab_check": "Too few measurements could be compared to pass or fail our segregation energies at interfaces. Against the only one, a loosely measured enthalpy at Al's interface with Al₂O₃, r²SCAN bound the guest too weakly, by 57% of the measured size.", "clean_interface": {"method": "r²SCAN", "surface_cells_of_wire_and_partner": [16, 13], "angle_between_their_shortest_lattice_vectors_deg": 13.9, "wire_strain_percent": 0, "partner_principal_strains_percent": [2.2, 2.2], "wire_thickness_A": 12.3, "partner_thickness_A": 10.0, "wire_atoms_in_a_full_layer": 16, "wire_atoms_added_at_the_interface": 0, "wires_outer_layers": [{"atoms": 16, "spacing_from_the_partners_first_layer_A": 1.81}], "pairs_across_the_interface": {"Ru-N": {"shortest_A": 1.97, "within_2.6_A": {"pairs_per_nm2": 18.7, "mean_A": 2.11}}, "Ru-Ta": {"shortest_A": 2.98, "within_3.79_A": {"pairs_per_nm2": 35.5, "mean_A": 3.43}}}, "work_of_separation_J_m2": 3.05, "work_of_parting_one_layer_within_the_wire_J_m2": 5.81, "found_by": "learned potentials' searches over translations and the number of the wire's atoms, with the lowest forms relaxed in r²SCAN. The orientation and termination were chosen, and the interface was kept sharp."}, "in_the_perfect_crystal": [{"form": "interstitial", "r²SCAN": {"nearest_site_of_the_clean_cell_A": 1.89, "guest_to_neighbours_A": {"Ru": [2.0, 2.01, 2.01, 2.01, 2.01, 2.01]}, "guest_Voronoi_volume_A3": 8.1, "largest_move_of_the_host_A": 0.12, "guest_Bader_charge_e": -1.13}}, {"form": "interstitial", "r²SCAN": {"nearest_site_of_the_clean_cell_A": 1.5, "guest_to_neighbours_A": {"Ru": [1.84, 1.87, 1.87, 1.87]}, "guest_Voronoi_volume_A3": 9.5, "largest_move_of_the_host_A": 0.33, "guest_Bader_charge_e": -0.99, "above_the_lowest_eV": 0.19}}], "at_the_interface": [{"form": "in place of Ru, 1.8 Å from the plane", "such_places_per_nm2": 2.96, "r²SCAN": {"site_without_the_guest": {"neighbours": "1 N at a mean 2.17 Å and 9 Ru at a mean 2.65 Å", "Voronoi_volume_A3": 12.7}, "guest_off_that_site_A": 0.89, "guest_to_neighbours_A": {"Ru": [1.93, 1.94, 1.95]}, "guest_Voronoi_volume_A3": 12.4, "largest_move_of_the_host_A": 0.21, "guest_Bader_charge_e": -0.88, "segregation_energy_eV": -0.78}}, {"form": "in place of Ru, 1.8 Å from the plane", "such_places_per_nm2": 2.96, "r²SCAN": {"site_without_the_guest": {"neighbours": "1 N at a mean 2.12 Å and 9 Ru at a mean 2.69 Å", "Voronoi_volume_A3": 12.8}, "guest_off_that_site_A": 0.98, "guest_to_neighbours_A": {"Ru": [1.94, 1.94, 1.95]}, "guest_Voronoi_volume_A3": 12.5, "largest_move_of_the_host_A": 0.15, "guest_Bader_charge_e": -0.88, "segregation_energy_eV": -0.61}}, {"form": "interstitial, 1.6 Å from the plane", "such_places_per_nm2": 0.99, "r²SCAN": {"nearest_site_of_the_clean_cell_A": 1.77, "guest_to_neighbours_A": {"Ru": [1.96, 1.96, 1.96, 2.09, 2.1, 2.1]}, "guest_Voronoi_volume_A3": 8.4, "largest_move_of_the_host_A": 0.21, "guest_Bader_charge_e": -1.08, "segregation_energy_eV": -0.41}}, {"form": "in place of Ru, 1.8 Å from the plane (the tightest site)", "such_places_per_nm2": 2.96, "r²SCAN": {"site_without_the_guest": {"neighbours": "2 N at a mean 2.23 Å, 9 Ru at a mean 2.69 Å and 3 Ta at a mean 3.49 Å", "Voronoi_volume_A3": 12.6}, "guest_off_that_site_A": 1.02, "guest_to_neighbours_A": {"Ru": [1.93, 1.97, 2.06, 2.11]}, "guest_Voronoi_volume_A3": 11.8, "largest_move_of_the_host_A": 0.45, "guest_Bader_charge_e": -0.92, "segregation_energy_eV": -0.36}}, {"form": "interstitial, 1.6 Å from the plane", "such_places_per_nm2": 2.96, "r²SCAN": {"nearest_site_of_the_clean_cell_A": 1.57, "guest_to_neighbours_A": {"Ru": [1.92, 1.95, 1.96, 2.05, 2.08, 2.21]}, "guest_Voronoi_volume_A3": 8.3, "largest_move_of_the_host_A": 0.36, "guest_Bader_charge_e": -1.09, "segregation_energy_eV": -0.27}}, {"form": "interstitial, 1.5 Å from the plane", "such_places_per_nm2": 2.96, "r²SCAN": {"nearest_site_of_the_clean_cell_A": 1.39, "guest_to_neighbours_A": {"Ru": [1.87, 1.98, 1.99, 2.02, 2.06]}, "guest_Voronoi_volume_A3": 8.8, "largest_move_of_the_host_A": 0.49, "guest_Bader_charge_e": -1.04, "segregation_energy_eV": -0.2}}], "lowest_form": {"segregation_energy_eV": {"r²SCAN": -0.78, "PBEsol": -0.58, "RPBE": -0.84}, "agreement": "The methods agree on the sign. In r²SCAN, PBEsol and RPBE the interface binds the guest. They span 0.26 eV, or 31% of the largest."}, "cohesion": {"method": "The cell is parted between its two materials by 13 Å of vacuum, with a dipole correction, and relaxed. The change in the work of separation is the guest's energy on the faces less that in its lowest form at the interface (Rice and Wang's measure), so a positive one strengthens it and a negative one embrittles it. This is ideal brittle parting, with no plasticity, and it matters only as far as the guest gathers there. r²SCAN relaxed 4 of the potential's forms on the faces. The two materials stay joined at the cell's second interface.", "lab_check": "This sort missed its lab check, of the sign of a guest's effect on adhesion. With the guest in the lowest form that counted on either face, r²SCAN (in some cases r²SCAN+rVV10) had the right sign in 12 of 13 cases where it lowers a measured adhesion, and in 6 of 11 where it raises one (3 of 11 before we found values on oxides' faces unsound, and stopped counting them). With the guest kept on the wire's face those were 9 of 13 and 9 of 11. Most of the measurements are loose, and a bare face can be far more reactive than a real one.", "doubts": ["Some of these results are doubtful; see the notes after them."], "with_the_guest_on_the_face_of_the_wire": {"form": "added, 1.0 Å beyond the outermost plane of the face of Ru", "r²SCAN": {"guest_to_neighbours_A": {"Ru": [1.91, 1.91, 1.92]}, "largest_move_of_the_host_A": 0.11, "guest_Bader_charge_e": -0.93, "change_in_work_function_eV": 0.07, "segregation_energy_eV": -3.09}, "change_in_work_of_separation_eV_per_guest": {"r²SCAN": -2.31, "PBEsol": -2.45, "RPBE": -2.16}, "at_this_coverage": {"r²SCAN": {"J_m2": -0.37, "percent_of_the_clean_work": -12.0}}, "agreement": "The methods agree on the sign. In r²SCAN, PBEsol and RPBE it lowers the work of separation of the interface. They span 0.29 eV, or 12% of the largest."}, "with_the_guest_on_the_face_of_the_other_material": {"form": "added, 1.9 Å beyond the outermost plane of the face of TaN", "r²SCAN": {"guest_to_neighbours_A": {"N": [1.11]}, "largest_move_of_the_host_A": 1.11, "guest_Bader_charge_e": 0.14, "change_in_work_function_eV": -0.28, "segregation_energy_eV": -0.78}, "change_in_work_of_separation_eV_per_guest": {"r²SCAN": 0.01, "PBEsol": 0.04, "RPBE": -0.21}, "at_this_coverage": {"r²SCAN": {"J_m2": 0.0, "percent_of_the_clean_work": 0.1}}, "agreement": "In RPBE it lowers the work of this parting, which isn't the easiest. In r²SCAN and PBEsol the value is within 0.05 eV of zero. They span 0.25 eV, or 119% of the largest."}, "notes_on_the_results": {"doubts": ["So its faces are metastable, and the value of a guest that disturbs them is unsure by up to about 0.5 eV."]}}, "structure": {"about": "The lowest form at the interface, relaxed in r²SCAN, in Å, from the guest outwards. The interface is normal to z.", "cell": [[10.817, 0.0, 0.0], [-5.409, 9.368, 0.0], [-5.409, 3.123, 22.328]], "atoms": "N 0.00 0.00 0.00; Ru 1.36 -0.76 -1.14; Ru -1.40 -0.76 -1.11; Ru -0.02 1.61 -1.10; Ru 1.26 -2.34 0.90; Ru 1.43 2.33 0.94; Ru -2.73 0.13 1.02; Ru 2.77 0.03 0.98; Ru -1.46 -2.41 0.92; Ru -1.37 2.45 0.98; N -1.47 0.44 2.66; N 1.55 1.16 2.65; Ru -0.04 0.04 -3.30; N 0.69 -1.78 2.72; Ru -0.03 -3.10 -1.20; Ru 2.69 1.60 -1.16; Ru -2.73 1.59 -1.15; Ta -0.14 1.61 3.83; Ta -0.96 -1.22 3.86; Ru 1.31 -2.30 -3.30; Ru 2.67 0.04 -3.29; Ru 1.31 2.37 -3.27; Ru -1.40 -2.31 -3.29; Ru 4.03 -0.75 -1.16; Ru 2.69 -3.09 -1.20; Ru -2.74 0.04 -3.28; Ru -1.40 2.38 -3.27; N -2.19 -2.45 2.75; Ru -2.74 -3.09 -1.18; Ru -4.07 -0.76 -1.16; N -0.57 3.34 2.67; Ru 1.31 3.94 -1.18; Ru -1.38 3.94 -1.14; Ta 1.94 -0.53 3.86; N 3.59 -1.03 2.65; Ru 3.99 -2.28 0.93; Ru -4.02 2.44 0.86; Ru 0.00 4.69 0.97; Ru -4.07 -2.36 0.93; Ta -3.06 0.89 3.91; N -4.30 -0.29 2.67; N -3.51 2.58 2.78; Ta 1.14 -3.41 3.91; Ta 2.75 2.35 3.91; Ru 2.65 -4.56 0.86; Ru -5.36 0.06 0.91; N 2.39 4.07 2.76; N -1.37 0.42 5.37; N 2.77 -3.96 2.76; Ru 1.29 -0.73 -5.45; Ru -0.06 1.60 -5.43; Ru -1.41 -0.74 -5.44; N 0.72 -1.73 5.37; N 1.53 1.14 5.36; Ru 4.02 -2.30 -3.32; Ru -0.04 -4.64 -3.34; Ru 4.02 2.38 -3.32; Ru -4.10 2.38 -3.32; Ru -5.43 1.59 -1.21; Ru -4.09 3.94 -1.22; Ta -3.89 -1.98 3.89; Ta -2.21 3.76 3.92; Ta -1.80 -4.12 3.91; Ta 0.69 4.51 3.89; Ta 4.03 -2.70 3.88; Ru 2.64 1.61 -5.46; Ru 2.66 -4.64 -3.31; Ru -0.07 -3.08 -5.49; Ru 5.37 0.03 -3.30; Ru 5.38 -3.09 -1.16; N -2.21 -2.46 5.38; Ru -2.76 1.60 -5.45; N -0.54 3.29 5.37; N 3.62 -1.02 5.36; Ru 4.00 -0.73 -5.45; Ru 2.64 -3.07 -5.47; N -4.29 -0.32 5.37; N -3.45 2.57 5.40; Ta -0.94 -1.26 6.77; Ta -0.12 1.62 6.78; N 5.68 -3.19 2.60; Ta 1.97 -0.54 6.77; Ta -5.97 0.17 3.88; Ru -6.69 2.33 0.85; Ta -5.14 3.06 3.90; N 2.80 -3.90 5.38; N -6.42 1.91 2.78; Ru -5.46 4.71 0.83; Ta -3.03 0.89 6.79; Ru -0.09 0.05 -7.56; Ta 1.14 -3.42 6.78; Ta 2.79 2.34 6.78; N -5.53 4.76 2.81; Ru 1.29 -5.42 -5.49; Ru 5.36 -4.64 -3.30; Ru 5.36 1.60 -5.47; Ru 6.72 -2.31 -3.31; Ru -6.79 3.93 -1.23; Ru 2.64 0.04 -7.57; Ru 1.28 2.38 -7.55; Ru 1.27 -2.29 -7.60; Ta -3.86 -1.99 6.78; Ru -1.43 2.40 -7.55; Ru -2.79 0.04 -7.57; Ru -1.45 -2.31 -7.59; Ta -2.19 3.77 6.79; Ta 0.71 4.50 6.78; Ru 5.34 -3.08 -5.45; N -1.34 0.41 8.20; Ta 4.04 -2.70 6.78; N 0.74 -1.73 8.17; N 1.55 1.14 8.20; N 5.70 -3.19 5.35; N -6.37 1.86 5.39; Ru 3.99 -5.43 -5.45; Ru 6.70 -0.75 -5.45; N -2.19 -2.46 8.18; N -0.53 3.28 8.20; Ru 3.98 -2.28 -7.60; Ru 4.00 2.38 -7.60; Ru -0.08 -4.64 -7.62; Ru -4.13 2.39 -7.61; Ta -5.94 0.17 6.78; Ta -5.11 3.05 6.78; N 3.64 -1.02 8.20; N -5.53 4.75 5.40; N -3.43 2.56 8.18; N -4.26 -0.32 8.20; Ru 2.62 -4.61 -7.60; Ru 5.34 0.04 -7.60; Ru -8.14 4.61 0.86; Ru -0.09 1.61 -9.59; Ru 1.31 -0.67 -9.63; Ru -1.38 -0.78 -9.63; Ta -0.90 -1.26 9.68; Ta -0.09 1.61 9.70; Ta 2.00 -0.53 9.66; Ru 8.07 -4.65 -3.31; Ru 2.63 1.69 -9.63; Ru -2.77 1.53 -9.63; Ta -3.00 0.87 9.66; Ru -0.07 -3.08 -9.68; N -2.60 5.46 8.18; Ru 6.69 -5.43 -5.45; Ru 8.04 -3.09 -5.47; Ru 5.33 -4.63 -7.57; Ru 6.67 -2.30 -7.60; Ru 3.99 -0.63 -9.67; N 5.71 -3.19 8.20; Ru 2.57 -3.03 -9.74; N -6.35 1.85 8.18; Ta -3.85 -2.00 9.67; Ta -2.17 3.75 9.68; Ta 0.72 4.50 9.66; N -8.46 4.03 5.39; Ta 4.07 -2.70 9.67; N -5.52 4.74 8.16; N 0.78 -1.79 10.80; N -1.37 0.36 10.91; N 1.63 1.13 10.91; Ru 1.24 -5.44 -9.68; Ta -7.19 5.23 6.78; Ru 5.38 1.63 -9.74; N -2.15 -2.48 10.81; Ta -5.10 3.04 9.65; Ta -5.91 0.17 9.67; Ru 5.21 -3.10 -9.67; N -0.54 3.34 10.91; N 3.65 -1.01 10.91; N -3.47 2.55 10.80; N -4.24 -0.32 10.91; Ru 3.89 -5.44 -9.63; Ru 6.75 -0.80 -9.67; Ru 8.03 -4.64 -7.60; Ta -4.24 5.93 9.65; Ru 9.40 -5.43 -5.49; N -2.61 5.44 10.81; N -8.45 4.02 8.18; N -6.34 1.87 10.81; Ta -8.02 2.35 9.68; Ru 6.59 -5.40 -9.63; N -5.50 4.73 10.75; Ru 8.00 -3.13 -9.74; Ta -7.17 5.23 9.65; N -8.40 4.07 10.80; Ru 9.36 -5.39 -9.68; N -10.51 6.17 10.91"}, "run_times": ["relaxations with the learned potential PET-MAD, which propose the guest's sites, 4 runs (96 to 187 atoms): 95 to 450 s each on 16 vCPUs (AMD EPYC).", "r²SCAN relaxation, 4 runs (96 to 97 atoms): 80 to 244 s each on 8 vCPUs (AMD EPYC).", "r²SCAN single point, with a search for lower electronic states, in the DFT code, 3 runs (96 to 97 atoms): 664 to 996 s each on 8 vCPUs (AMD EPYC).", "PBEsol stresses of the perfect crystal, for its lattice, in the DFT code (2 atoms): 13 s on 16 vCPUs (AMD EPYC).", "PBEsol single point, with a search for lower electronic states, in the DFT code, 2 runs (96 to 97 atoms): 510 to 578 s each on 8 vCPUs (AMD EPYC).", "RPBE stresses of the perfect crystal, for its lattice, in the DFT code (2 atoms): 13 s on 16 vCPUs (AMD EPYC).", "RPBE single point, with a search for lower electronic states, in the DFT code, 2 runs (96 to 97 atoms): 440 to 588 s each on 8 vCPUs (AMD EPYC).", "r²SCAN relaxation, 19 runs (187 to 188 atoms): 277 to 3,074 s each on 16 vCPUs (AMD EPYC, Intel Xeon).", "r²SCAN single point, with a search for lower electronic states, in the DFT code, in which at least one calculation stopped for want of memory, 2 runs (187 atoms): 101 to 2,341 s each on 16 vCPUs (AMD EPYC).", "r²SCAN single point, with a search for lower electronic states, in the DFT code, 2 runs (187 atoms): 135 to 385 s each on one H200.", "r²SCAN single point, with a search for lower electronic states, in the DFT code, 5 runs (187 to 188 atoms): 1,808 to 4,793 s each on 16 vCPUs (AMD EPYC, Intel Xeon).", "r²SCAN single point, with a search for lower electronic states, in the DFT code, 4 runs (187 to 188 atoms): 2,614 to 4,646 s each on 32 vCPUs (Intel Xeon).", "PBEsol single point, with a search for lower electronic states, in the DFT code (187 atoms): 2,280 s on 16 vCPUs (Intel Xeon).", "PBEsol single point, with a search for lower electronic states, in the DFT code, 2 runs (187 atoms): 44 to 80 s each on one H200.", "RPBE single point, with a search for lower electronic states, in the DFT code (187 atoms): 1,937 s on 16 vCPUs (Intel Xeon).", "RPBE single point, with a search for lower electronic states, in the DFT code, 2 runs (187 atoms): 51 to 85 s each on one H200.", "r²SCAN relaxation (187 atoms): 21 s on one H200.", "PBEsol single point, with a search for lower electronic states, in the DFT code, 3 runs (187 to 188 atoms): 919 to 1,700 s each on 32 vCPUs (AMD EPYC, AMD EPYC 9755, Intel Xeon).", "RPBE single point, with a search for lower electronic states, in the DFT code, 3 runs (187 to 188 atoms): 960 to 1,703 s each on 32 vCPUs (Intel Xeon)."]}